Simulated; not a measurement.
{"formula": "TlCaPuBr6", "space_group": "P-31c", "property": "refractive index and optical absorption", "method": {"name": "r²SCAN+rVV10 by independent particles, moved to HSE06's gap, without excitons, local fields, phonons or spin–orbit coupling", "program": "dft", "known_error": "We have no test on magnets, and in our tests on 54 other crystals with direct gaps over 1.2 eV, it missed the refractive index measured below the gap by 3% on average."}, "notes": ["Spin–orbit coupling, which is left out, splits a partly filled f shell, and may change the gap and this spectrum markedly.", "The onsets share the error of HSE06's gap. We have no test on such magnets, and in our tests on four magnetic dioxides of actinides HSE06 missed the measured gap by 0.3 eV on average.", "The remaining notes are on the crystal's structure and ground state.", "A partly filled 5f shell has several states in r²SCAN, and a calculation can end in one that is up to 0.1 eV per atom above the lowest, with another gap and another ranking of the magnetic orders.", "r²SCAN puts the filled 5f levels of plutonium too high and the empty ones too low, so the real gap may be much wider than r²SCAN's, as it was by 1.5 to 2 eV in our tests of three dioxides.", "With spin–orbit coupling a gap in r²SCAN+rVV10 is usually too narrow, so it needn't be nearer the real one than the gap without.", "r²SCAN+rVV10 can choose the wrong magnetic order, or give one to a crystal that really has none."], "caution": "Some of these results are doubtful; see the notes after them.", "structure": {"cell": {"a": 7.478, "c": 13.574}, "sites": [["Tl", "2b", 0, 0, 0], ["Ca", "2c", "1/3", "2/3", 0.25], ["Pu", "2d", "2/3", "1/3", 0.25], ["Br", "12i", 0.0006, 0.3693, 0.6295]], "relaxed_in": "r²SCAN+rVV10", "starting_structure": "a calculated one from the Alexandria database"}, "values": {"refractive_index_at_long_wavelengths": 1.77, "electronic_permittivity": 3.15, "refractive_index_at_589_nm": 1.81, "refractive_index_at_589_nm_by_polarisation": {"across c": 1.81, "along c": 1.79}, "birefringence_at_long_wavelengths": 0.022, "birefringence_at_589_nm": 0.023, "abbe_number": 36, "onset_of_direct_absorption_at_1_per_μm_eV": 3.63, "onset_above_band_gap_eV": 0.33, "onset_of_direct_absorption_at_10_per_μm_eV": 5.68, "direct_absorption_at_589_nm_per_μm": 0, "efficiency_of_an_ideal_solar_cell_0.5_μm_thick_by_direct_absorption_percent": 0.4}, "ground_state": {"method": "r²SCAN+rVV10", "program": "dft", "energy_above_hull_meV_per_atom": 45, "magnetic_order": "ferromagnetic", "kind_of_order_is_decided_in_this_method": false}, "notes_on_the_results": {"notes": ["Every transition is moved up by 2.28 eV, which makes the least direct gap 3.37 eV, as in HSE06. The band gap in HSE06 is 3.30 eV, and without phonons nothing is absorbed between the two.", "The transition across r²SCAN+rVV10's least direct gap, at M, is forbidden or nearly so: its Kane energy 2|p|²/m is under 0.01 eV. No transition at that point up to 3.0 eV higher has a mean Kane energy of 1 eV.", "Some polarisation reaches 1 per μm at 3.60 eV, but from 3.74 to 4.66 eV none does, and only at 4.85 eV do they all. By axis, it is first reached at 3.62 eV across c and 4.83 eV along c. In between, the strongest absorption falls back to 0.00 per μm, at 3.87 eV.", "Up to 10 eV, the mean ε₂, smoothed by 0.1 eV, has peaks of 1.1 at 5.9 eV, 1.2 at 6.5 eV and 5.1 at 8.1 eV.", "The shift exceeds the gap that it corrects, so the strength of the absorption near the edge is uncertain. Where that absorption is strong, the index is uncertain too, even at long wavelengths. In a magnet one shift for all transitions is crude, and those within an ion's own shell, which colour many such crystals, are missing. Its magnetic order, with its orbitals, has less symmetry than the given structure, and so adds to any difference between polarisations. Domains, or warmth, would average that part out. With Tl and Pu, spin–orbit coupling could lower the edge by anything from almost nothing to about 1.2 eV, and no value from this spectrum is corrected for that. If p, d or f levels of Tl and Pu form a band edge, spin–orbit coupling mixes them, which can brighten a weak or forbidden transition, though not one that parity forbids, and can shrink the spread between polarisations. r²SCAN+rVV10 misplaces the f levels of Pu, so the transitions from or to them are unreliable.", "The order of its spins splits polarisations that the given structure makes alike, so the spread of the onsets is unsure, and the birefringence may owe something to that order.", "A weaker band lies below the main absorption, and the onset at 1 per μm may be either's.", "The remaining notes are on the crystal's structure and ground state.", "The ground state's moments on plutonium are the spins alone, without the orbital moments that spin–orbit coupling brings. The real moments on plutonium, and their order, may be quite different, or they may vanish.", "The magnetic order is undecided, since the lowest states are too close to rank with confidence.", "A distortion to a lower symmetry strains the crystal by up to 0.3% and shifts atoms by up to 0.02 Å, which is averaged out in the structure that is given."]}, "run_times": {"this_property": ["HSE06 single point with band energies, 2 runs (18 atoms, 12 k-points, bands at 6 k-points, spin-polarised): 10 to 11 min each on 32 vCPUs (Intel Xeon).", "PBEsol+U single point, 2 runs (18 atoms, 4 k-points, spin-polarised): 30 to 88 s each on 4 vCPUs (Intel Xeon).", "PBEsol+U search for the lowest filling of the orbitals (18 atoms, 4 k-points, spin-polarised, light settings): 2.5 min on 4 vCPUs (Intel Xeon).", "r²SCAN+rVV10 single point with independent-particle optics, 2 runs (18 atoms, 60 k-points, spin-polarised): 3.2 min (1 k-point for the optics, 65 empty bands) and 25 min (145 empty bands, k·p interpolation between the k-points) on 16 vCPUs (Intel Xeon).", "Together these used 19 vCPU-hours."]}}